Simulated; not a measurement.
{"material": "amorphous Ti₀.₈Al₀.₂O₁.₉ on 3C-SiC", "family": "amorphous insulators on silicon, germanium and other cubic channels", "design": {"channel": "3C-SiC", "host": "Ti", "guest": "Al", "share": 0.2, "nitrogen": 0}, "what": "one periodic stack of amorphous Ti₀.₈Al₀.₂O₁.₉ and 3C-SiC(001), with two interfaces", "formula": "Al6Ti24C60O77Si70", "method": "A stack is periodic, with two abrupt interfaces on 3C-SiC(001), and has no native oxide, interlayer, hydrogen or fixed charge. Both of the channel's faces end in Si. The insulator has just enough extra anions to take the electrons of the faces' cut bonds. The insulator was melted and quenched between the faces by the learned potential PET-MAD, with every mass set to 25 u, under restraints that keep the channel whole, its back bonds free of anions, the anions apart and the film unpolarised. Then r²SCAN relaxed it for up to about eight steps at one k-point, with the channel's inner planes held, and lined up the two sides by the potentials at their atoms. The insulator's edges are medians over 6 cells of the glass alone, which PET-MAD quenched and r²SCAN relaxed. They are from PBE0 with 1/ε∞ of exact exchange, in one snapshot of PET-MAD's zero-point and 300 K vibrations. The channel's edges are HSE06's at r²SCAN's lattice, with the valence edge raised as spin–orbit coupling raises r²SCAN's. The code is our DFT code, but for the channel's lattice and spin–orbit shift and the glass's ε∞, which are VASP's.", "check_against_measurements": {"summary": "This method failed its check, against internal photoemission from one group on 12 channels and photoemission from seven groups on silicon. Between channels, a change in the insulator's conduction edge over the channel's valence edge was 0.68 eV off (root mean square), where 0.5 was allowed and predicting no change gives 0.70. A change of insulator was 0.69 eV off for electrons, against 0.64, and 0.87 for holes, against 0.92. Without silica, both were about twice as far off as predicting no change. Against internal photoemission, the conduction edges of insulators other than silica lay 0.5 eV too low on silicon, on average, and 0.5 eV too high on germanium. Barriers for holes were 0.7 eV too high on average, and Al₂O₃'s and HfO₂'s on silicon 0.9 to 2.3 eV too high. Nine of the alloy channels weren't compared, SiGe among them. The channel's gap, which the barrier for electrons subtracts, is unchecked, as are the density, the permittivity and the bonds.", "properties": {}}, "caveats": ["The potential feels no long-range field, and it sets where the ions near the interface end up, and so the interface's dipole. Melting eight pairs again in r²SCAN moved their mean barriers by up to 0.7 eV, and the standard errors leave that out.", "A stack has a gap if r²SCAN gives it over 0.3 eV at its one k-point. The others are averaged in, and the mean is unsound if they are the majority.", "By our own rule, a cell is partly crystallised if its cations' strongest Bragg peak is over half a perfect crystal's. Glassy ones have 0.15 to 0.4 of it, and some lie between.", "The hybrid's gaps of these glasses can miss those of real films by about 2 eV either way. Silica's is 9.9 eV against a measured 8.9 (Afanas'ev and Stesmans, 2000)."], "this_stack": {"electron_barrier_ev": 1.264, "hole_barrier_ev": 1.232, "r2scan_gap_at_one_k_point_ev": 2.002}, "mean_of_all_stacks": {"electron_barrier_ev": 0.821, "hole_barrier_ev": 1.677, "percent_with_a_gap": 100.0}, "partly_crystallised": false, "strongest_bragg_peak_of_the_cations": 0.38, "mean_atom_of_the_channel_faces": {"bonds_to_insulator_anions": 2.0, "bonds_to_insulator_cations": 0.0, "bonds_along_the_face": 0.0, "share_with_under_four_bonds": 0.0}, "largest_force_left_ev_angstrom": 0.12, "quench_ps": 13.8, "structure_from_learned_potential": {"lattice_angstrom": [[8.708, 4.354, 0.0], [-4.354, 8.708, 0.0], [0.0, 0.0, 30.754]], "sites_fractional": [["Si", 0.9663, 0.9987, 0.4275], ["Si", 0.3305, 0.1167, 0.428], ["Si", 0.1992, 0.3994, 0.4228], ["Si", 0.4918, 0.4978, 0.4215], ["Si", 0.4179, 0.7977, 0.4245], ["Si", 0.6904, 0.8966, 0.4147], ["Si", 0.6175, 0.2062, 0.4201], ["Si", 0.9046, 0.3014, 0.4219], ["Si", 0.7791, 0.593, 0.4204], ["Si", 0.0625, 0.6966, 0.4309], ["C", 0.2543, 0.2493, 0.3892], ["C", 0.3482, 0.9508, 0.3934], ["C", 0.4479, 0.65, 0.3872], ["C", 0.5521, 0.3521, 0.3871], ["C", 0.6535, 0.0532, 0.385], ["C", 0.7434, 0.7446, 0.385], ["C", 0.8469, 0.4485, 0.3875], ["C", 0.9488, 0.1471, 0.3889], ["C", 0.04, 0.8514, 0.3937], ["C", 0.1441, 0.5573, 0.3926], ["Si", 0.1029, 0.1969, 0.3545], ["Si", 0.1966, 0.9008, 0.3569], ["Si", 0.2945, 0.6025, 0.3545], ["Si", 0.4006, 0.3004, 0.353], ["Si", 0.497, 0.0006, 0.3533], ["Si", 0.5946, 0.6971, 0.3512], ["Si", 0.6997, 0.3999, 0.3522], ["Si", 0.8031, 0.1011, 0.3517], ["Si", 0.8985, 0.799, 0.3532], ["Si", 0.999, 0.5018, 0.3541], ["C", 0.15, 0.05, 0.3185], ["C", 0.45, 0.15, 0.3185], ["C", 0.35, 0.45, 0.3185], ["C", 0.65, 0.55, 0.3185], ["C", 0.55, 0.85, 0.3185], ["C", 0.85, 0.95, 0.3185], ["C", 0.75, 0.25, 0.3185], ["C", 0.05, 0.35, 0.3185], ["C", 0.95, 0.65, 0.3185], ["C", 0.25, 0.75, 0.3185], ["Si", 0.0, 0.0, 0.2832], ["Si", 0.3, 0.1, 0.2832], ["Si", 0.2, 0.4, 0.2832], ["Si", 0.5, 0.5, 0.2832], ["Si", 0.4, 0.8, 0.2832], ["Si", 0.7, 0.9, 0.2832], ["Si", 0.6, 0.2, 0.2832], ["Si", 0.9, 0.3, 0.2832], ["Si", 0.8, 0.6, 0.2832], ["Si", 0.1, 0.7, 0.2832], ["C", 0.25, 0.25, 0.2478], ["C", 0.35, 0.95, 0.2478], ["C", 0.45, 0.65, 0.2478], ["C", 0.55, 0.35, 0.2478], ["C", 0.65, 0.05, 0.2478], ["C", 0.75, 0.75, 0.2478], ["C", 0.85, 0.45, 0.2478], ["C", 0.95, 0.15, 0.2478], ["C", 0.05, 0.85, 0.2478], ["C", 0.15, 0.55, 0.2478], ["Si", 0.1, 0.2, 0.2124], ["Si", 0.2, 0.9, 0.2124], ["Si", 0.3, 0.6, 0.2124], ["Si", 0.4, 0.3, 0.2124], ["Si", 0.5, 1.0, 0.2124], ["Si", 0.6, 0.7, 0.2124], ["Si", 0.7, 0.4, 0.2124], ["Si", 0.8, 0.1, 0.2124], ["Si", 0.9, 0.8, 0.2124], ["Si", 1.0, 0.5, 0.2124], ["C", 0.15, 0.05, 0.177], ["C", 0.45, 0.15, 0.177], ["C", 0.35, 0.45, 0.177], ["C", 0.65, 0.55, 0.177], ["C", 0.55, 0.85, 0.177], ["C", 0.85, 0.95, 0.177], ["C", 0.75, 0.25, 0.177], ["C", 0.05, 0.35, 0.177], ["C", 0.95, 0.65, 0.177], ["C", 0.25, 0.75, 0.177], ["Si", 0.0, 0.0, 0.1416], ["Si", 0.3, 0.1, 0.1416], ["Si", 0.2, 0.4, 0.1416], ["Si", 0.5, 0.5, 0.1416], ["Si", 0.4, 0.8, 0.1416], ["Si", 0.7, 0.9, 0.1416], ["Si", 0.6, 0.2, 0.1416], ["Si", 0.9, 0.3, 0.1416], ["Si", 0.8, 0.6, 0.1416], ["Si", 0.1, 0.7, 0.1416], ["C", 0.25, 0.25, 0.1062], ["C", 0.35, 0.95, 0.1062], ["C", 0.45, 0.65, 0.1062], ["C", 0.55, 0.35, 0.1062], ["C", 0.65, 0.05, 0.1062], ["C", 0.75, 0.75, 0.1062], ["C", 0.85, 0.45, 0.1062], ["C", 0.95, 0.15, 0.1062], ["C", 0.05, 0.85, 0.1062], ["C", 0.15, 0.55, 0.1062], ["Si", 0.0999, 0.2011, 0.0715], ["Si", 0.2031, 0.9028, 0.0692], ["Si", 0.3009, 0.6036, 0.0711], ["Si", 0.3967, 0.3013, 0.0714], ["Si", 0.4958, 0.9994, 0.0685], ["Si", 0.6051, 0.6995, 0.0685], ["Si", 0.7025, 0.3996, 0.0711], ["Si", 0.7996, 0.0984, 0.0714], ["Si", 0.8958, 0.7985, 0.0687], ["Si", 0.9973, 0.5015, 0.0705], ["C", 0.1485, 0.0548, 0.0345], ["C", 0.4388, 0.1535, 0.0334], ["C", 0.3493, 0.4532, 0.0374], ["C", 0.6576, 0.5452, 0.0333], ["C", 0.5533, 0.8494, 0.0309], ["C", 0.8468, 0.9519, 0.0342], ["C", 0.7493, 0.2477, 0.037], ["C", 0.0498, 0.3507, 0.0368], ["C", 0.9453, 0.6475, 0.0319], ["C", 0.2558, 0.7527, 0.0327], ["Si", 0.9999, 0.9967, 1.0], ["Si", 0.2777, 0.1354, 0.9962], ["Si", 0.1946, 0.4196, 0.0028], ["Si", 0.5031, 0.4882, 0.0027], ["Si", 0.4156, 0.7707, 0.995], ["Si", 0.694, 0.9331, 0.9957], ["Si", 0.5935, 0.2121, 0.0028], ["Si", 0.905, 0.2825, 0.0024], ["Si", 0.8081, 0.5662, 0.9916], ["Si", 0.0992, 0.7044, 0.0003], ["O", 0.7441, 0.8731, 0.9509], ["O", 0.8307, 0.6472, 0.7341], ["Ti", 0.3422, 0.8077, 0.7388], ["O", 0.0609, 0.2373, 0.546], ["O", 0.4181, 0.5762, 0.5515], ["O", 0.7008, 0.483, 0.8035], ["O", 0.1384, 0.5656, 0.7462], ["O", 0.863, 0.652, 0.8533], ["Ti", 0.0651, 0.1619, 0.7736], ["O", 0.9893, 0.6146, 0.5491], ["O", 0.8153, 0.9273, 0.4488], ["O", 0.3957, 0.0447, 0.8654], ["O", 0.5579, 0.4378, 0.6524], ["Ti", 0.2936, 0.9954, 0.5882], ["O", 0.0956, 0.0164, 0.8109], ["O", 0.6666, 0.7785, 0.524], ["O", 0.5613, 0.8612, 0.4451], ["O", 0.7766, 0.6263, 0.9442], ["O", 0.5935, 0.7756, 0.6887], ["O", 0.3061, 0.1409, 0.7784], ["O", 0.4565, 0.6197, 0.9745], ["O", 0.3844, 0.9675, 0.7143], ["O", 0.0526, 0.851, 0.975], ["Ti", 0.1872, 0.4914, 0.8006], ["Ti", 0.8206, 0.0435, 0.6671], ["O", 0.2101, 0.1346, 0.6168], ["O", 0.6939, 0.0827, 0.5183], ["O", 0.8659, 0.6834, 0.6174], ["O", 0.3579, 0.6586, 0.6959], ["O", 0.5248, 0.6475, 0.619], ["Ti", 0.052, 0.2291, 0.6038], ["O", 0.634, 0.0529, 0.8048], ["O", 0.3842, 0.8813, 0.6304], ["Ti", 0.7927, 0.6443, 0.7989], ["O", 0.2979, 0.3608, 0.7028], ["O", 0.3725, 0.4756, 0.7983], ["O", 0.9314, 0.0998, 0.6237], ["O", 0.9977, 0.0558, 0.4743], ["O", 0.9045, 0.8566, 0.538], ["Al", 0.1204, 0.1163, 0.5098], ["O", 0.9118, 0.6386, 0.4487], ["O", 0.5642, 0.5452, 0.7309], ["O", 0.1389, 0.1454, 0.7157], ["O", 0.7588, 0.2544, 0.4458], ["Ti", 0.774, 0.7699, 0.9023], ["O", 0.1485, 0.5599, 0.975], ["Ti", 0.6952, 0.1365, 0.7581], ["O", 0.6262, 0.8115, 0.8682], ["Ti", 0.3174, 0.9434, 0.9091], ["O", 0.9283, 0.8683, 0.8855], ["O", 0.9523, 0.1419, 0.9751], ["O", 0.8818, 0.1602, 0.764], ["O", 0.9636, 0.7686, 0.7887], ["O", 0.4179, 0.0915, 0.5609], ["Al", 0.5792, 0.889, 0.82], ["O", 0.2066, 0.8673, 0.8673], ["O", 0.249, 0.1201, 0.4717], ["O", 0.0171, 0.4104, 0.6193], ["O", 0.5227, 0.3477, 0.5343], ["Ti", 0.0012, 0.7345, 0.7266], ["O", 0.3487, 0.4447, 0.446], ["O", 0.6351, 0.5509, 0.4471], ["O", 0.6349, 0.2672, 0.6016], ["O", 0.3709, 0.7213, 0.4684], ["O", 0.1589, 0.9719, 0.5425], ["Ti", 0.8163, 0.6792, 0.5628], ["O", 0.7569, 0.2107, 0.6848], ["Ti", 0.0299, 0.7785, 0.8454], ["O", 0.6342, 0.0787, 0.9749], ["O", 0.0603, 0.6392, 0.6746], ["Ti", 0.3204, 0.1708, 0.7188], ["Al", 0.7665, 0.9279, 0.5095], ["O", 0.4844, 0.1566, 0.4468], ["Ti", 0.5233, 0.9552, 0.6675], ["O", 0.862, 0.4142, 0.9738], ["Al", 0.536, 0.6033, 0.6776], ["Ti", 0.5771, 0.1838, 0.5514], ["Ti", 0.0438, 0.5945, 0.6154], ["Ti", 0.4797, 0.7196, 0.5184], ["O", 0.2424, 0.2877, 0.9747], ["O", 0.8935, 0.8767, 0.7], ["O", 0.1334, 0.6144, 0.8397], ["Ti", 0.2843, 0.9994, 0.8199], ["O", 0.4036, 0.8601, 0.7963], ["O", 0.6715, 0.9905, 0.7191], ["O", 0.3839, 0.8278, 0.5511], ["O", 0.71, 0.5243, 0.5607], ["O", 0.5571, 0.2656, 0.7483], ["Al", 0.605, 0.2671, 0.6597], ["Ti", 0.0811, 0.7929, 0.5352], ["O", 0.4111, 0.8448, 0.9482], ["O", 0.0506, 0.3491, 0.4466], ["Ti", 0.2243, 0.5251, 0.6914], ["O", 0.1586, 0.756, 0.5898], ["O", 0.256, 0.0571, 0.9501], ["Ti", 0.5426, 0.437, 0.7745], ["O", 0.2506, 0.5459, 0.6267], ["O", 0.0954, 0.3278, 0.7986], ["O", 0.6749, 0.9888, 0.6335], ["O", 0.4699, 0.148, 0.6698], ["Al", 0.7288, 0.8101, 0.7256], ["O", 0.1688, 0.8359, 0.7384], ["Ti", 0.3532, 0.6913, 0.6014], ["O", 0.6713, 0.7848, 0.7815], ["O", 0.1198, 0.753, 0.477], ["O", 0.548, 0.3499, 0.9751], ["Ti", 0.5621, 0.4581, 0.5856]]}, "structure_after_r2scan": {"lattice_angstrom": [[8.708, 4.354, 0.0], [-4.354, 8.708, 0.0], [0.0, 0.0, 30.754]], "sites_fractional": [["Si", 0.9756, 0.9956, 0.4278], ["Si", 0.3317, 0.1183, 0.4277], ["Si", 0.2001, 0.3981, 0.4237], ["Si", 0.4925, 0.4981, 0.423], ["Si", 0.421, 0.796, 0.4278], ["Si", 0.6931, 0.8968, 0.4162], ["Si", 0.6175, 0.2055, 0.4213], ["Si", 0.9046, 0.3023, 0.4229], ["Si", 0.782, 0.5947, 0.4216], ["Si", 0.0668, 0.6927, 0.4287], ["C", 0.2561, 0.2503, 0.3891], ["C", 0.3508, 0.9494, 0.3951], ["C", 0.4482, 0.6507, 0.3889], ["C", 0.5529, 0.3523, 0.3884], ["C", 0.654, 0.0526, 0.3862], ["C", 0.744, 0.745, 0.3859], ["C", 0.8469, 0.4489, 0.3884], ["C", 0.9524, 0.1467, 0.3907], ["C", 0.0431, 0.8502, 0.3931], ["C", 0.1451, 0.5542, 0.3921], ["Si", 0.1043, 0.1976, 0.3547], ["Si", 0.1989, 0.9001, 0.357], ["Si", 0.296, 0.6022, 0.3548], ["Si", 0.4017, 0.3013, 0.3533], ["Si", 0.4984, 0.0002, 0.3539], ["Si", 0.595, 0.6975, 0.3519], ["Si", 0.6998, 0.4002, 0.3528], ["Si", 0.8038, 0.1006, 0.3525], ["Si", 0.8986, 0.7992, 0.3533], ["Si", 0.999, 0.5009, 0.3542], ["C", 0.15, 0.05, 0.3185], ["C", 0.45, 0.15, 0.3185], ["C", 0.35, 0.45, 0.3185], ["C", 0.65, 0.55, 0.3185], ["C", 0.55, 0.85, 0.3185], ["C", 0.85, 0.95, 0.3185], ["C", 0.75, 0.25, 0.3185], ["C", 0.05, 0.35, 0.3185], ["C", 0.95, 0.65, 0.3185], ["C", 0.25, 0.75, 0.3185], ["Si", 0.0, 0.0, 0.2832], ["Si", 0.3, 0.1, 0.2832], ["Si", 0.2, 0.4, 0.2832], ["Si", 0.5, 0.5, 0.2832], ["Si", 0.4, 0.8, 0.2832], ["Si", 0.7, 0.9, 0.2832], ["Si", 0.6, 0.2, 0.2832], ["Si", 0.9, 0.3, 0.2832], ["Si", 0.8, 0.6, 0.2832], ["Si", 0.1, 0.7, 0.2832], ["C", 0.25, 0.25, 0.2478], ["C", 0.35, 0.95, 0.2478], ["C", 0.45, 0.65, 0.2478], ["C", 0.55, 0.35, 0.2478], ["C", 0.65, 0.05, 0.2478], ["C", 0.75, 0.75, 0.2478], ["C", 0.85, 0.45, 0.2478], ["C", 0.95, 0.15, 0.2478], ["C", 0.05, 0.85, 0.2478], ["C", 0.15, 0.55, 0.2478], ["Si", 0.1, 0.2, 0.2124], ["Si", 0.2, 0.9, 0.2124], ["Si", 0.3, 0.6, 0.2124], ["Si", 0.4, 0.3, 0.2124], ["Si", 0.5, 1.0, 0.2124], ["Si", 0.6, 0.7, 0.2124], ["Si", 0.7, 0.4, 0.2124], ["Si", 0.8, 0.1, 0.2124], ["Si", 0.9, 0.8, 0.2124], ["Si", 1.0, 0.5, 0.2124], ["C", 0.15, 0.05, 0.177], ["C", 0.45, 0.15, 0.177], ["C", 0.35, 0.45, 0.177], ["C", 0.65, 0.55, 0.177], ["C", 0.55, 0.85, 0.177], ["C", 0.85, 0.95, 0.177], ["C", 0.75, 0.25, 0.177], ["C", 0.05, 0.35, 0.177], ["C", 0.95, 0.65, 0.177], ["C", 0.25, 0.75, 0.177], ["Si", 0.0, 0.0, 0.1416], ["Si", 0.3, 0.1, 0.1416], ["Si", 0.2, 0.4, 0.1416], ["Si", 0.5, 0.5, 0.1416], ["Si", 0.4, 0.8, 0.1416], ["Si", 0.7, 0.9, 0.1416], ["Si", 0.6, 0.2, 0.1416], ["Si", 0.9, 0.3, 0.1416], ["Si", 0.8, 0.6, 0.1416], ["Si", 0.1, 0.7, 0.1416], ["C", 0.25, 0.25, 0.1062], ["C", 0.35, 0.95, 0.1062], ["C", 0.45, 0.65, 0.1062], ["C", 0.55, 0.35, 0.1062], ["C", 0.65, 0.05, 0.1062], ["C", 0.75, 0.75, 0.1062], ["C", 0.85, 0.45, 0.1062], ["C", 0.95, 0.15, 0.1062], ["C", 0.05, 0.85, 0.1062], ["C", 0.15, 0.55, 0.1062], ["Si", 0.1004, 0.2006, 0.0717], ["Si", 0.2035, 0.9023, 0.0694], ["Si", 0.3017, 0.6029, 0.0711], ["Si", 0.3967, 0.3001, 0.0714], ["Si", 0.4972, 0.9986, 0.0686], ["Si", 0.6054, 0.699, 0.0689], ["Si", 0.7026, 0.3988, 0.0713], ["Si", 0.7996, 0.0982, 0.0716], ["Si", 0.8965, 0.7985, 0.0693], ["Si", 0.9978, 0.5005, 0.0709], ["C", 0.1492, 0.0541, 0.0355], ["C", 0.4394, 0.1519, 0.0339], ["C", 0.3496, 0.452, 0.0379], ["C", 0.6576, 0.5449, 0.0343], ["C", 0.5566, 0.8484, 0.0314], ["C", 0.8479, 0.9517, 0.0354], ["C", 0.7492, 0.2469, 0.0376], ["C", 0.0501, 0.3499, 0.0376], ["C", 0.9462, 0.6469, 0.0334], ["C", 0.2578, 0.7526, 0.0333], ["Si", 0.0003, 0.9966, 0.0016], ["Si", 0.2783, 0.132, 0.9973], ["Si", 0.1951, 0.4168, 0.0037], ["Si", 0.5036, 0.4879, 0.0037], ["Si", 0.4185, 0.7717, 0.9964], ["Si", 0.6996, 0.9314, 0.9961], ["Si", 0.5942, 0.2098, 0.0036], ["Si", 0.9051, 0.2827, 0.0037], ["Si", 0.8097, 0.5662, 0.9946], ["Si", 0.1004, 0.703, 0.0021], ["O", 0.7669, 0.8812, 0.9518], ["O", 0.8842, 0.6346, 0.7358], ["Ti", 0.3959, 0.7939, 0.7421], ["O", 0.0791, 0.213, 0.5501], ["O", 0.4914, 0.5804, 0.5499], ["O", 0.744, 0.4608, 0.8065], ["O", 0.1786, 0.5491, 0.7465], ["O", 0.8955, 0.6322, 0.8558], ["Ti", 0.1108, 0.1518, 0.7732], ["O", 0.0496, 0.603, 0.5502], ["O", 0.8233, 0.9296, 0.4475], ["O", 0.4077, 0.0481, 0.8681], ["O", 0.5986, 0.4249, 0.653], ["Ti", 0.346, 0.9844, 0.5865], ["O", 0.1362, 0.0172, 0.8129], ["O", 0.7303, 0.7724, 0.5213], ["O", 0.569, 0.8579, 0.4487], ["O", 0.7801, 0.6302, 0.9476], ["O", 0.6391, 0.7635, 0.6929], ["O", 0.3544, 0.1258, 0.7792], ["O", 0.4566, 0.62, 0.9761], ["O", 0.4333, 0.9528, 0.716], ["O", 0.0537, 0.8496, 0.9782], ["Ti", 0.2337, 0.4779, 0.8009], ["Ti", 0.8698, 0.0381, 0.6745], ["O", 0.2565, 0.1185, 0.6159], ["O", 0.7529, 0.0714, 0.5248], ["O", 0.9309, 0.6821, 0.6176], ["O", 0.4105, 0.638, 0.7031], ["O", 0.583, 0.6407, 0.6218], ["Ti", 0.1016, 0.2213, 0.6073], ["O", 0.6845, 0.0387, 0.8086], ["O", 0.4362, 0.8736, 0.6307], ["Ti", 0.8393, 0.6203, 0.8001], ["O", 0.3441, 0.3484, 0.7051], ["O", 0.4198, 0.4764, 0.798], ["O", 0.9856, 0.1033, 0.6341], ["O", 0.0064, 0.0222, 0.4797], ["O", 0.9641, 0.8476, 0.5421], ["Al", 0.1357, 0.098, 0.5118], ["O", 0.9165, 0.6411, 0.4494], ["O", 0.6286, 0.5246, 0.731], ["O", 0.1876, 0.1295, 0.7163], ["O", 0.7595, 0.2528, 0.4474], ["Ti", 0.8031, 0.7674, 0.9059], ["O", 0.1483, 0.5582, 0.977], ["Ti", 0.7391, 0.1256, 0.7614], ["O", 0.6601, 0.8051, 0.8708], ["Ti", 0.328, 0.943, 0.9104], ["O", 0.9702, 0.8434, 0.8904], ["O", 0.9526, 0.1422, 0.9772], ["O", 0.9264, 0.1488, 0.7651], ["O", 0.0138, 0.7472, 0.7929], ["O", 0.472, 0.0916, 0.5647], ["Al", 0.6279, 0.8737, 0.8205], ["O", 0.2397, 0.8478, 0.8672], ["O", 0.241, 0.1332, 0.4696], ["O", 0.0928, 0.4075, 0.623], ["O", 0.5787, 0.3425, 0.5374], ["Ti", 0.0542, 0.7207, 0.7288], ["O", 0.3483, 0.4455, 0.4475], ["O", 0.6372, 0.5539, 0.4493], ["O", 0.6942, 0.2564, 0.6044], ["O", 0.389, 0.7215, 0.4741], ["O", 0.2162, 0.9591, 0.5389], ["Ti", 0.8766, 0.6709, 0.5637], ["O", 0.7951, 0.2031, 0.6909], ["Ti", 0.0669, 0.7442, 0.8501], ["O", 0.6348, 0.0755, 0.9763], ["O", 0.1184, 0.6419, 0.6752], ["Ti", 0.3693, 0.1565, 0.7202], ["Al", 0.8363, 0.9265, 0.5086], ["O", 0.4847, 0.1558, 0.4486], ["Ti", 0.5723, 0.9429, 0.669], ["O", 0.8621, 0.4156, 0.976], ["Al", 0.5836, 0.5904, 0.6796], ["Ti", 0.634, 0.1769, 0.5542], ["Ti", 0.1113, 0.5938, 0.6149], ["Ti", 0.5403, 0.7248, 0.5135], ["O", 0.2423, 0.284, 0.9762], ["O", 0.9438, 0.8681, 0.7059], ["O", 0.1737, 0.5833, 0.8442], ["Ti", 0.3208, 0.9863, 0.82], ["O", 0.4545, 0.8493, 0.7991], ["O", 0.7192, 0.977, 0.7237], ["O", 0.4591, 0.8306, 0.5514], ["O", 0.7759, 0.5119, 0.5666], ["O", 0.5937, 0.2487, 0.7529], ["Al", 0.6513, 0.256, 0.6611], ["Ti", 0.1361, 0.7796, 0.5321], ["O", 0.424, 0.849, 0.9498], ["O", 0.0505, 0.3502, 0.4477], ["Ti", 0.2732, 0.5126, 0.6918], ["O", 0.2248, 0.7479, 0.5864], ["O", 0.2556, 0.0502, 0.9518], ["Ti", 0.5884, 0.4241, 0.7753], ["O", 0.3151, 0.5522, 0.6289], ["O", 0.146, 0.3147, 0.7996], ["O", 0.7314, 0.9787, 0.639], ["O", 0.519, 0.1351, 0.6717], ["Al", 0.7791, 0.7968, 0.7284], ["O", 0.2222, 0.8207, 0.7466], ["Ti", 0.4209, 0.6878, 0.598], ["O", 0.7216, 0.7658, 0.7842], ["O", 0.1392, 0.7427, 0.4731], ["O", 0.5491, 0.349, 0.9768], ["Ti", 0.6206, 0.4506, 0.5871]]}, "definitions": "The barrier for holes is the channel's valence edge less the insulator's, and that for electrons is the insulator's conduction edge less the channel's. By our own rule, the glass's valence edge passes over one filled level for every 20 anions, which in oxides usually puts it 0.2 to 0.7 eV under the highest, and with nitrogen can put it further. Its conduction edge passes over up to as many empty levels that are spread over fewer than ten atoms.", "run_times": ["r²SCAN and HSE06 on the channel's crystal in our DFT code (8 atoms): 9 s on 16 vCPUs (AMD EPYC).", "melt, quench and vibrations of the glass with PET-MAD, 6 runs (116 atoms): 2,775 to 2,867 s each on 4 vCPUs (AMD EPYC).", "r²SCAN relaxation of the glass in our DFT code, 6 runs (116 atoms): 217 to 786 s each on 16 vCPUs (AMD EPYC, Intel Xeon).", "levels of the glass in our DFT code, once with HSE06 and twice with dielectric-dependent PBE0, 6 runs (116 atoms): 371 to 501 s each on 16 vCPUs (AMD EPYC, Intel Xeon).", "melt and quench of the insulator on the channel with PET-MAD, 10 runs (237 atoms): 844 to 1,895 s each on 16 vCPUs (AMD EPYC, Intel Xeon).", "r²SCAN relaxation of the stack in our DFT code, 10 runs (237 atoms): 111 to 315 s each on 16 vCPUs (AMD EPYC, Intel Xeon)."]}